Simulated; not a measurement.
{"formula": "BaZn2(PO4)2", "space_group": "P2_1/c", "property": "point defect", "of": {"defect": "N on O's site", "site": ["O", "4e", 0.226, 0.0799, 0.8042]}, "method": {"name": "r²SCAN supercell at one k-point, searched from several starting structures in PBEsol, relaxed in VASP, given its energies by single points in our DFT code, corrected for its size, and set against HSE06's band edges", "program": "VASP 6.6.1 for the supercells' structures, with our DFT code for their energies, our DFT code for the band edges and the permittivity, and pydefect 0.10.1 for the correction", "known_error": "Twenty-four acceptors' levels were 0.26 eV from measured ones on average, and mostly too deep; formation energies were 0.5 eV off for Schottky and Frenkel pairs, nearly all in halides, and a like calculation of neutral oxygen vacancies was 0.8 eV off. All those tests but the oxygen vacancies' had VASP's energies for the supercells, and not our DFT code's. The cells weren't relaxed again in our DFT code, which would usually change the energies only slightly. A capture's relaxation and emission peak are more sensitive to that."}, "notes": ["Each charge's spin was chosen at a k-point that splits degenerate levels, and in PBEsol unless another came close there, so a higher one may be the true one. Only the nearest neighbours are listed, so longer bonds may be left out. HSE06 often makes so wide a gap too narrow, by a few tenths of an eV or, in the widest, by over 2 eV, so levels may lie further from one edge or both than is given, and one just inside the true gap may be missed. The edges' error also passes into the formation energies of charged states, and of those with a shallow or localised carrier.", "The remaining notes are on the crystal's structure and ground state.", "The gap in r²SCAN is typically 20 to 30% too narrow, by our tests."], "caution": "Some of these results are doubtful; see the notes after them.", "values": {"host_band_gap_eV": 6.11, "stable_charges": [1, 0, -1], "transition_levels": [{"charges": "+1/0", "above_valence_band_eV": 1.14, "below_conduction_band_eV": 4.98}, {"charges": "0/-1", "above_valence_band_eV": 2.85, "below_conduction_band_eV": 3.26}], "formation_energy_with_fermi_level_at_valence_band_top_eV": {"+1": null, "0": 2.59, "-1": 5.45}, "formation_energy_with_fermi_level_in_mid_gap_eV": 2.39, "growth_for_these_energies": {"favours_the_defect": "most", "chemical_potentials_from_elements_at_0_K_eV": {"N": -1.03, "O": -3.38}, "in_equilibrium_with": ["N₂ gas at 1000 K and 1 bar", "solid Zn₃P₂ from the Materials Project", "solid Ba₃(PO₄)₂ from the Materials Project"]}, "unpaired_electrons": {"+1": null, "0": 1, "-1": 0}, "capture_of_a_carrier": {"charge_before": 0, "captures": "electron", "zero_phonon_line_eV": 3.26, "relaxation_energy_eV": 1.38, "mean_phonon_energy_meV": 75, "huang_rhys_factor": null, "classical_barrier_to_nonradiative_capture_eV": null, "emission_peak_if_radiative_eV": 1.88, "emission_width_at_300_K_eV": 0.8}}, "structure": {"cell": {"a": 8.594, "b": 9.773, "c": 9.141, "beta": 91.41}, "sites": [["Ba", "4e", 0.2466, 0.0843, 0.1041], ["Zn", "4e", 0.085, 0.6814, 0.0586], ["Zn", "4e", 0.4271, 0.0745, 0.7102], ["P", "4e", 0.0578, 0.0888, 0.742], ["P", "4e", 0.4528, 0.7029, 0.0734], ["O", "4e", 0.0058, 0.0513, 0.3076], ["O", "4e", 0.045, 0.6328, 0.6294], ["O", "4e", 0.0521, 0.1921, 0.6159], ["O", "4e", 0.226, 0.0799, 0.8042], ["O", "4e", 0.297, 0.6528, 0.0096], ["O", "4e", 0.4216, 0.1933, 0.5443], ["O", "4e", 0.4446, 0.6462, 0.6237], ["O", "4e", 0.4947, 0.1111, 0.2962]], "relaxed_in": "r²SCAN", "starting_structure": "a measured one from the Crystallography Open Database"}, "ground_state": {"method": "r²SCAN", "program": "our DFT code", "energy_above_hull_meV_per_atom": 0, "magnetic_order": "none"}, "notes_on_the_results": {"notes": ["Charges from +1 to −1 were calculated, in a supercell of 104 atoms whose images lie 12.4 Å apart. There, at one mean-value k-point, away from Γ, VASP relaxed twelve defect structures with PBEsol, and then, with r²SCAN, the best at each charge that the defect held. A relaxation stops, often at its first step in the second functional, once it is predicted to gain under 4 meV more in the first or 8 meV in the second, and that gain is counted. One that runs out of steps may have up to 50 meV left. The size correction (after Kumagai and Oba) uses a static permittivity of 6.7 to 7.2 by axis. Of three sites it is on the one that is lowest at a charge of −1, by 0.03 and 0.27 eV in PBEsol. Its other charges were started only there, and on another site its levels may differ. Of the eight sites that O has, only three were calculated.", "Aligned by the mean electrostatic potential, HSE06's valence-band top lies 0.90 eV below r²SCAN's, and its conduction-band bottom 0.41 eV above r²SCAN's, whose gap is 4.81 eV with the supercell's settings. Unless it is said below, a deep level stays put while those edges move, so its depth changes by that edge's shift.", "The formation energies and levels are from single points in our DFT code with r²SCAN, at the same k-point, on the structures that VASP relaxed: the perfect cell's and the defect's at charges of +1, 0 and −1. The elements' energies are our DFT code's too, as the chemical potentials are. The structures, the spins, the orbitals that decide which states count and the relaxation that follows a capture are VASP's. So are r²SCAN's own gap and band edges above.", "At a charge of −1, it has 1 P at 1.55 Å and 1 Zn at 1.86 Å, where O had 1 P at 1.54 Å and 1 Zn at 1.95 Å. At a charge of 0, with one unpaired electron and 77% of the atoms' spin on one N, it has 1 P at 1.63 Å and 1 Zn at 1.92 Å, where O had 1 P at 1.54 Å and 1 Zn at 1.95 Å. At a charge of +1, with two unpaired electrons and 68% of the atoms' spin on one N, it has 1 P at 1.68 Å and 1 Zn at 2.01 Å, where O had 1 P at 1.54 Å and 1 Zn at 1.95 Å.", "At a charge of 0 the defect can capture an electron from the conduction-band bottom, which frees 3.26 eV. The atoms then move, by 4.9 amu^½ Å in mass-weighted distance, and give 1.38 eV to phonons, so the emission peaks at 1.88 eV. Of that relaxation, 0.42 eV is the correction for the cell's size, mostly for the ions' polarisation beyond it. The motion and its forces are only those within the cell. By the forces that set off that motion, the phonons' mean energy is 75 meV. That makes the band 0.76 eV wide at half its height in the cold, and 0.80 eV at 300 K. The classical barrier to capture and the Huang–Rhys factor are too sensitive to the small forces that were left on the initial structure to be given. Any error in HSE06's gap passes into these energies. Stiff modes rule the phonons' mean energy, and far softer ones the atoms' motion, so a Huang–Rhys factor made from that energy couldn't be trusted. In our tests in GaN, this method's emission peaks were 0.15 to 0.9 eV too low.", "N₂ and O₂ are taken as no richer than at 1000 K and 1 bar, and all else is at 0 K. With the Fermi level less than 0.67 eV below the conduction-band bottom its energy is below zero, so it would form until it had pushed the Fermi level back.", "With two or more holes, this defect may have a lower structure than the search found, since the atoms around it can then bond or move in more ways than were tried. So the values that this is likeliest to change aren't given, and the others are for the structures that were found."]}, "run_times": {"this_property": ["Our DFT code, r²SCAN single point (52 atoms, 16 k-points): 14 s on 16 vCPUs (AMD EPYC).", "Our DFT code, r²SCAN single point, 4 runs (104 atoms, 1 k-point): from 48 s to 98 s (spin-polarised) on 4 vCPUs (Intel Xeon), summing to 4.8 min.", "Our DFT code, HSE06 single point (52 atoms, 8 k-points): 2.9 min on 32 vCPUs (AMD EPYC).", "Our DFT code, r²SCAN single point with band energies (52 atoms, 36 k-points, bands at 4 k-points): 22 s on 16 vCPUs (AMD EPYC).", "Our DFT code, r²SCAN DFPT Γ-point phonons, permittivity and Born charges with their ground state (52 atoms, 16 k-points, further k-points of its own for the field's response): 4.6 min on 16 vCPUs (AMD EPYC).", "pydefect, finite-size charge corrections, 13 runs: 2 to 3 s each on 4 vCPUs (AMD EPYC), summing to 29 s.", "Its runs, timed or not, include those on the perfect crystal, and any on an element, but not those behind its hull of competing phases."]}}